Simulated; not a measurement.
{"formula": "PtGeF6", "space_group": "C2/m", "property": "dielectric response", "method": {"name": "r²SCAN perturbation theory for the field, and r²SCAN+rVV10 finite displacements for the vibrations, at 0 K", "program": "dft", "known_error": "In our tests against measurements, in r²SCAN, electronic permittivities under 5, in transition metals' compounds, were typically 10% off (4 crystals), and static ones under 20 were 4% off (85, mostly measured at room temperature)."}, "notes": ["The indices and the reflectance, at normal incidence, hold well below the gap and above the vibrations, and the polarisability is by Clausius and Mossotti's relation. A single permittivity is a mean over directions, and the single index and the reflectance follow from the mean electronic permittivity. The principal indices are listed lowest first, and the birefringence is their spread.", "Tensors have x along a and y in the plane of a and b, and a Born tensor is that of the atom at its site's listed position, with a row for each direction of the field. An element's sites are numbered in the structure's order.", "The listed frequencies are harmonic, at Γ and transverse, with each degenerate set given once. Stability away from Γ wasn't calculated.", "The values leave out spin–orbit coupling.", "The remaining notes are on the crystal's structure and ground state.", "In our tests on compounds of Rh, Ir, Pd, Pt or Au with oxygen or a halogen, the gap in r²SCAN+rVV10 was typically 30 to 50% narrower than HSE06's, which may itself be too wide.", "With spin–orbit coupling a gap in r²SCAN+rVV10 is usually too narrow, so it needn't be nearer the real one than the gap without."], "values": {"static_permittivity": 4.97, "electronic_permittivity": 2.66, "ionic_permittivity": 2.31, "refractive_index": 1.63, "principal_refractive_indices": [1.535, 1.671, 1.679], "birefringence": 0.144, "reflectance_below_the_gap": 0.057, "electronic_polarisability_Å3_per_formula_unit": 8.65, "static_permittivity_tensor": [[3.0, 0, -0.49], [0, 6.38, 0], [-0.49, 0, 5.52]], "electronic_permittivity_tensor": [[2.5, 0, -0.21], [0, 2.82, 0], [-0.21, 0, 2.64]], "born_charges_e": [{"site": "Pt", "mean": 1.89, "tensor": [[1.64, 0, -0.82], [0, 2.54, 0], [-1.18, 0, 1.48]]}, {"site": "Ge", "mean": 3.97, "tensor": [[2.76, 0, -0.68], [0, 4.79, 0], [0.44, 0, 4.35]]}, {"site": "F1", "mean": -0.91, "tensor": [[-0.99, 0, 0.14], [0, -0.87, 0], [0, 0, -0.87]]}, {"site": "F2", "mean": -1.01, "tensor": [[-0.6, -0.35, 0.31], [-0.29, -1.4, 0.74], [0.18, 0.73, -1.02]]}], "infrared_active_frequencies_cm-1": [136, 177, 199, 229, 244, 278, 285, 423, 455, 541, 561, 755], "permittivity_that_each_adds": [0.0, 0.12, 0.17, 0.11, 0.0, 0.73, 0.46, 0.01, 0.1, 0.32, 0.22, 0.05], "other_optical_frequencies_cm-1": [71, 168, 204, 279, 368, 384, 538, 581, 672], "highest_polar_longitudinal_frequency_cm-1": 783}, "structure": {"cell": {"a": 8.929, "b": 5.308, "c": 4.56, "beta": 109.4}, "sites": [["Pt", "2a", 0, 0, 0], ["Ge", "2d", 0, 0.5, 0.5], ["F", "4i", 0.335, 0, 0.6142], ["F", "8j", 0.0959, 0.2535, 0.7921]], "relaxed_in": "r²SCAN+rVV10", "starting_structure": "a calculated one from the Alexandria database"}, "ground_state": {"method": "r²SCAN+rVV10", "program": "dft", "energy_above_hull_meV_per_atom": 48, "magnetic_order": "none"}, "notes_on_the_results": {"notes": ["Light that passes straight through the layers has indices of 1.659 and 1.679, which differ by 0.020.", "For a field straight across the layers the static permittivity is 2.97. Of the 2.31 that the ions add to the mean permittivity, 0.73 comes from the vibration at 278 cm⁻¹ (kinetic energy 51% F and 49% Ge), 0.46 from that at 285 cm⁻¹ (55% F and 45% Ge) and 0.32 from that at 541 cm⁻¹ (91% F). The lowest vibration that adds 0.1 or more is at 177 cm⁻¹ (66% F and 25% Pt), and adds 0.12. The polar vibrations' mean frequency, weighted by what each adds and taken over inverse squares, is 287 cm⁻¹.", "The lowest optical vibration's kinetic energy is 100% F, and the highest one's 70% F and 30% Ge.", "The structure's symmetry forbids piezoelectricity.", "The remaining notes are on the crystal's structure and ground state.", "The crystal's relaxation began in space group P-1 with 8 atoms in the primitive cell, and ended within 0.03 Å of the higher symmetry of space group C2/m."]}, "run_times": {"this_property": ["r²SCAN+rVV10 finite-difference Γ-point phonons with their ground state (8 atoms, 144 k-points): 62 s on 16 vCPUs (Intel Xeon).", "r²SCAN DFPT permittivity and Born charges with their ground state (8 atoms, 144 k-points, further k-points of its own for the field's response): 11 s on 16 vCPUs (Intel Xeon).", "Together these used 19 vCPU-minutes."]}}